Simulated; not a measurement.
{"fragment": "CH3NC(CH3)NCH2O", "formula": "C4H8N2O", "face": "Cu(111)", "about": "Part of a network of reactions for the thermal atomic layer deposition of Cu on itself. The slab was cut from the crystal at rev-vdW-DF2's lattice (a = 3.608 Å), and is 6.2 Å thick, with its lowest 50% of atoms held. In rev-vdW-DF2's tests of this slab with Cl, CO and an adatom, a finer k-mesh than the energies' moved an energy of adsorption by up to 0.02 eV (1.4%), a wider cell (where the site was the same) by 0.03 eV (2.2%), and more held layers by 0.04 eV (3.0%), where the percentages are of those energies' mean size.", "method": "Plane-wave PAW DFT. rev-vdW-DF2 made the structures and vibrations, from starts that learned potentials proposed, and r²SCAN+rVV10, optB88-vdW and RPBE are single points on those structures. optB88-vdW is close kin to rev-vdW-DF2, so their agreement shows little, and RPBE has no dispersion, so it binds large fragments too weakly. A star marks what is adsorbed. Each fragment is alone in its cell on a clean face, where a film that grows is crowded and rough. Energies are electronic, with no zero-point energy unless they say so. The slab is Cu64, with its lowest 32 atoms held, in a cell of 0.90 nm² by 25 Å, with a dipole correction. Its k-mesh is 2×2 shifted for structures and 4×4 shifted for energies, which are extrapolated from a Gaussian smearing of 0.2 eV. Each energy had a search for lower electronic states. rev-vdW-DF2's also tested for a magnet, and the other methods have spin only where it found one. Free molecules and solids were relaxed in rev-vdW-DF2 too, in cells and meshes of their own, and each method has one cutoff for them and the slab. Atoms count as bonded within 1.22 times the sum of their covalent radii plus 0.1 Å, and hollows of different stacking aren't told apart. Wavenumbers are with the slab held still, so by the reduced mass the stretch of a bond to one of its atoms is too low, by up to about half where that atom is much the lighter.", "search": "The learned potential PET-MAD relaxed 112 starts, which were made by docking it at random sites. It then tried 96 changes to the lowest. Another learned potential relaxed 144 more starts. DFT relaxed 4 of the proposed structures.", "known_errors": ["Against 9 binding energies of H, O and small molecules on Ru, Rh and Ir, derived from measurements, the mean absolute error was 0.33 eV (29% of the mean size) in rev-vdW-DF2, 0.49 (43%) in r²SCAN+rVV10, 0.33 (29%) in optB88-vdW and 0.29 (25%) in RPBE. In rev-vdW-DF2, all of them were too strong. RPBE's error is mostly that of NH₃ and two alkanes, which it binds too weakly or not at all. In rev-vdW-DF2, 7 differences between them of over 0.2 eV (0.61 on average) were 25% off, and 100% had the right sign. So rev-vdW-DF2 missed our pass mark (0.2 eV and 25%, with differences under 50% off and 85% right in sign). Trends between faces are barely tested. No measured case had a halogen, a precursor or a large ligand, or was on Mo or a compound.", "A random 75 early fragments were searched again, about three times as hard and from another seed. In rev-vdW-DF2 that found a state over 0.1 eV lower (3% of a mean formation energy) in 6 of them, by at most 0.8 eV. The larger ones among them had had about 50 to 65 starts on PET-MAD, where later ones have 112."], "first_starts_that_became_something_else_on_PET-MAD": {"CH3NC(CH3)NCHO* + H*": 11}, "formation_energy_eV": {"reaction": "4 CH4(g) + 2 NH3(g) + H2O(g) → CH3NC(CH3)NCH2O* + 8 H2(g)", "rev-vdW-DF2": 4.54, "r²SCAN+rVV10": 4.76, "optB88-vdW": 4.33, "RPBE": 6.95, "range": "2.62 eV, 51% of their mean size (0.43 eV without RPBE)", "signs": "agree"}, "in_rev-vdW-DF2": {"bonded": "N to 1 Cu (×2); O to 2 Cu", "bonds_to_the_slab_Å": {"N5–Cu(s)": [1.97], "N11–Cu(s)": [1.95], "O15–Cu(s)": [2.0, 2.0]}, "own_bonds_Å": {"C1–N5": 1.46, "N5–C6": 1.33, "C6–C7": 1.51, "C6–N11": 1.34, "N11–C12": 1.46, "C12–O15": 1.4}, "bader_charge_e": -1.0, "bader_charges_e": {"C1": 0.34, "N5": -1.11, "C6": 1.03, "C7": 0.02, "N11": -1.12, "C12": 0.85, "O15": -1.08}, "work_function_eV": {"clean": 5.02, "with_it": 3.87}, "d_band_centre_of_the_bonded_atoms_when_clean_eV": -2.44, "largest_move_of_a_slab_atom_Å": 0.14, "wavenumbers_cm-1": "41 67 91 97 112 162 201 211 256 283 295 332 380 433 543 559 638 851 961 1001 1013 1025 1051 1074 1115 1142 1210 1322 1348 1381 1391 1417 1427 1434 1443 1448 1486 2835 2871 2882 2935 2951 2962 3005 3071", "poses_and_their_eV_above_it_on_the_structures_mesh": [["N to 1 Cu (×2); O to 2 Cu", 0.0], ["N to 1 Cu (×2); O to 2 Cu", 0.07], ["N to 2 Cu; N to 1 Cu; O to 2 Cu", 0.08]], "structure_Å": "C1 0.00 0.00 2.94; H2 -0.72 -0.55 3.57; H3 -0.58 0.67 2.29; H4 0.63 0.63 3.59; N5 0.79 -0.89 2.10; C6 1.61 -1.77 2.69; C7 1.71 -1.78 4.19; H8 2.31 -2.62 4.56; H9 2.17 -0.85 4.56; H10 0.71 -1.85 4.64; N11 2.32 -2.61 1.94; C12 3.32 -3.50 2.54; H13 2.81 -4.30 3.13; H14 4.00 -2.94 3.20; O15 4.09 -4.11 1.53; Cu(s) 0.73 -0.72 0.14; Cu(s) 2.00 -2.95 0.04; Cu(s) 3.30 -5.22 0.06; Cu(s) 4.69 -2.95 0.02"}, "run_times": ["a search for a fragment's poses with the learned potential PET-MAD (79 atoms): 834 s on 16 vCPUs (AMD EPYC).", "relaxations with a learned potential, and not DFT (79 atoms): 35 s on one shared H100.", "rev-vdW-DF2 relaxation of a slab, 5 runs (64 to 79 atoms): 33 to 228 s each on 16 vCPUs (AMD EPYC).", "rev-vdW-DF2 single point on a slab, with a search for lower electronic states, 4 runs (64 to 79 atoms): 22 to 535 s each on 16 vCPUs (AMD EPYC).", "r²SCAN+rVV10 single point on a slab, with a search for lower electronic states, 2 runs (64 to 79 atoms): 210 to 420 s each on 16 vCPUs (AMD EPYC, Intel Xeon).", "optB88-vdW single point on a slab, with a search for lower electronic states, 2 runs (64 to 79 atoms): 58 to 73 s each on 16 vCPUs (AMD EPYC, Intel Xeon).", "RPBE single point on a slab, with a search for lower electronic states, 2 runs (64 to 79 atoms): 49 to 50 s each on 16 vCPUs (AMD EPYC).", "rev-vdW-DF2 force constants of an adsorbate by finite differences in the DFT code, 3 runs (79 atoms): 352 to 1,375 s each on 16 vCPUs (AMD EPYC, Intel Xeon)."]}